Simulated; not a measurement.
{"title": "NF₃ breaking the Si–Si back bond of (*Si)₂(*SiCl)SiCl, on Si(100)-(2×1), with one Cl on each dimer atom", "sort": "cleavage of a back bond", "process": "chemical etching, by neutral molecules or atoms in a vacuum, with no ions, light or solvent", "equation": "(*Si)₂(*SiCl)SiCl + NF₃(g) → (*Si)(*SiCl)SiClF + *Si(NF₂)", "notation": "A star marks an atom that is bound to the rest of the solid, a dot a dangling bond, and (g) one molecule or atom in the gas.", "surface": "Si(100)-(2×1), with one Cl on each dimer atom.", "molecules": ["NF₃, nitrogen trifluoride"], "series": [{"series": "A molecule breaks one of a surface atom's bonds (the proton's relay: none; the surface: Si(100)-(2×1), with one Cl on each dimer atom; the site: 1; the bond: to *Si (a back bond); the atom's end groups: Cl; the atom's bonds to the solid: 3)", "what_changes": "the etchant", "here": "NF₃"}, {"series": "A molecule breaks one of a surface atom's bonds (the etchant: NF₃; the proton's relay: none; the surface: Si(100)-(2×1), with one Cl on each dimer atom; the site: 1; the atom's end groups: Cl; the atom's bonds to the solid: 3; the kind of bond: one to the solid)", "what_changes": "the bond", "here": "to *Si (a back bond)"}, {"series": "A molecule breaks one of a surface atom's bonds (the etchant: NF₃; the proton's relay: none; the atom's end groups: Cl; the atom's bonds to the solid: 3; the kind of bond: one to the solid)", "what_changes": "the surface and its site, and where an atom has unlike bonds the one that breaks", "here": "Si(100)-(2×1), with one Cl on each dimer atom; site 1; (*Si)₂(*SiCl)SiCl; bond to *Si (a back bond)"}], "method": {"slab": "The slab was cut from the bulk crystal, with 7 atomic layers and an H-capped back. The lowest 2 layers and their H are held. For this record DFT relaxed all but the 32 held atoms of the slab's 80 (Si₅₆H₁₆Cl₈), in a periodic cell of 10.87 by 10.87 Å at 90° (1.18 nm²) that is 27.5 Å high. The cell's sides and the held atoms' places were set beforehand, with our DFT code, another plane-wave PAW code.", "dft": "Plane-wave PAW DFT in VASP 6.6.1, with a cutoff of 500 eV, a 2×2 mesh of k-points shifted from Γ by 0.5 and 0.5 of a step, Gaussian smearing of 0.01 eV and a dipole correction. Each gas is one molecule in a box, at the same cutoff. The PAW datasets are VASP's Cl_h, F_GW_new, H_GW, N_GW_new and Si, whose projectors are applied in real space on slabs. Structures were converged on r²SCAN+rVV10's own forces, to 0.03 eV/Å unless a doubt says otherwise, by our optimiser, in which a learned potential only chooses the next point. Each energy is then a single point from a fresh start, with its total moment held at a whole number. Where a closed shell on a slab had orbitals that polarise easily, or a narrow gap, a start with opposed moments was tried too, and a triplet if that won, if the gap was narrow or, in r²SCAN+rVV10, if one atom had filled and empty levels close together. A molecule with a small gap was tried at other total moments. Other methods began from r²SCAN+rVV10's moments, and on a slab kept an open shell's total. The lowest state is given, and that search can miss a lower one. The values in HSE06-D3(BJ), rev-vdW-DF2 and RPBE are such single points on r²SCAN+rVV10's structures, and not those methods' own minima or saddles. RPBE has no dispersion term, so can put a state that dispersion binds, as it does a large adsorbed molecule, far too high. Short launches in RPBE start each run, seed its spins, and print the charges of r²SCAN+rVV10's orbitals, which they then hold still. Their energies and forces, of which VASP can warn, aren't used. HSE06's exact exchange is on VASP's coarser grid (PRECFOCK = Fast), which by an estimate puts about 1% of such cases off by 0.02 to 0.05 eV, or over 10% of a small value.", "search": "Paths were searched with the potential PET-MAD (PET-MAD-S 1.6, learned from r²SCAN without spin), with D3(BJ) added. From 2 choices of reacting atoms it relaxed 100 poses with the bonds half made, tried to climb from 9 of them to saddles, and drove the bonds from 26 other starts, and found 3 paths, repeats included. 2 of the lowest paths were then tried in DFT. A path, or another reaction altogether, may exist. Beside those counts, a second search from 27 new starts, with another learned potential, offered DFT no further path. Paths that begin after some other reaction were refused. Products with no other broken bond were also sought from every side of the bond. A further try sought open lines along which to lead the etchant to the bond, but none looked promising in PET-MAD, so DFT followed none.", "zero_point_terms": "They are harmonic, from the vibrations of 12 atoms at and around the reacting bonds, with all the others held. DFT's are from central differences of 0.03 Å, which soften the turning of an X–H, so that a free H₂'s or HF's reads up to about 200i cm⁻¹. "}, "known_errors": ["Where 17 saddles from the same search were set against experiments, mostly for small molecules on silicon and metals, r²SCAN+rVV10's energy from the gas was off by 0.38 eV on average (70% of their mean size), and too low in 16. Against seven measured activation energies of eliminations from silanes, halodisilanes and germanes in the gas, r²SCAN+rVV10 with zero-point terms was off by 0.18 eV on average (8%), and missed our mark on the changes between like reactions (0.28 eV off, or about 100% of their mean size). On those molecules ωB97M-V (7%) and CCSD(T) (5%) met our marks. The highest step of one atom's removal didn't predict the measured activation energies of eight whole etches of Si and SiO₂, and missed our mark. Three of those, all by halogens or their atoms, had a stage for which no path to a stable product was found, and the other five were off by 0.8 eV on average (about 80%). These checks, and any counts of repeated searches, are from calculations in our DFT code, another code. The quickest 26 of 28 steps that were searched afresh in both codes had the same sort of outcome, though in one a search found only a part of the path. Their r²SCAN+rVV10 barriers and other energies differed by a mean 0.018 eV (under 2%), and by at most 0.05 eV but for two reaction energies (0.13 and 0.28 eV), whose searches probably found different products. The other 2 weren't compared.", "In a random 44 steps with a whole barrier, a harder search from another seed moved that by a mean 0.04 eV (3%), and lowered no highest saddle by over 0.05 eV, but in two it found only a barrier 0.3 or 0.5 eV (5 or 48%) higher. Of eight with a partial or stray path, it lowered one by 1.05 eV (75% of those barriers' mean). Of 11 with no barrier, it gave a saddle in one. ", "Energies are electronic ones, extrapolated to no smearing, with no zero-point, thermal or entropy terms and no spin–orbit coupling. They hold for this slab and coverage, and the slab's size wasn't varied for this case."], "doubts": ["In this step both of the molecule's halves form new bonds. A step in which one atom is taken and the rest escapes as a radical wasn't searched, and may be easier."], "reacting_bonds": {"mechanism_searched": "The reacting Si atom gains F, and the Si atom from which it parts gains NF₂.", "where_the_product's_search_began": "directly", "bonds_to_form": ["Si49–F82", "Si41–N81"], "bonds_to_break": ["F82–N81", "Si49–Si41"]}, "outcome": "No path for this step was found, so the barrier is unknown. The search ended thus: “The search hadn't ended after 333 DFT calculations.” The product is the lowest that a separate search with the potential found, relaxed by DFT. That was the first search's, and a lower one was then found.", "values": [{"quantity": "barrier", "definition": "No path was found.", "eV": null}, {"quantity": "adsorption energy", "definition": "The energy of the adsorbed complex less that of the reactants apart. It's negative where the gas binds, before it reacts. Only places near the reacting sites were searched.", "eV": {"r²SCAN+rVV10": -0.17, "HSE06-D3(BJ)": -0.11, "rev-vdW-DF2": -0.14, "RPBE": 0.09}, "agreement": "The slab's 3 methods with dispersion agree on the sign, and span 0.06 eV, or 35% of r²SCAN+rVV10's value. RPBE, without dispersion, has the opposite sign to r²SCAN+rVV10.", "zero_point_term_to_add_eV": {"r²SCAN+rVV10": 0.01}}, {"quantity": "reaction energy", "definition": "The energy of the surface after the step less that of the reactants apart. It's negative where the step releases energy.", "eV": {"r²SCAN+rVV10": -1.33, "HSE06-D3(BJ)": -0.85, "rev-vdW-DF2": -1.21, "RPBE": 0.24}, "agreement": "The slab's 3 methods with dispersion agree on the sign, and span 0.48 eV, or 36% of r²SCAN+rVV10's value. RPBE, without dispersion, has the opposite sign to r²SCAN+rVV10.", "zero_point_term_to_add_eV": {"r²SCAN+rVV10": 0.01}}, {"quantity": "reaction energy to the lowest product found", "definition": "The same equation's energy, to the lowest product of a separate search over sites and conformers, which a learned potential proposed and DFT relaxed. No path to that product was calculated. This case's series take this value. Its route or site: directly. In it Si41 is bonded to N81, Si34, Si50 and Si37; Si49 is bonded to F82, N81, Cl73, Si52 and Si48; N81 is bonded to F83, F84, Si41 and Si49; F82 is bonded to Si49.", "eV": {"r²SCAN+rVV10": -1.9, "HSE06-D3(BJ)": -1.47, "rev-vdW-DF2": -1.73, "RPBE": -0.3}, "agreement": "The slab's 3 methods with dispersion agree on the sign, and span 0.43 eV, or 23% of r²SCAN+rVV10's value. RPBE, without dispersion, has the same sign as r²SCAN+rVV10."}], "states": {"about": "All of these are r²SCAN+rVV10's, unless a key names another method. An atom's number is its place in the cell, and a bonded neighbour is any atom within about 1.3 times the sum of the covalent radii, which at a saddle can be a mere contact. Energies count from the surface before the step, with any arriving gas far away. A slab's gap and edges are those of the whole thin slab at its k-points, surface states and underside included, so they aren't the material's own. Those points omit Γ, so they can overstate even the slab's gap, and serve only to compare states. Where a molecule has no bound empty level, its LUMO is a state of its box. The dipole is the whole cell's, and is positive where its positive end is on top. Bader's charges are left out where their basins were doubtful, and on a slab with covalent bonds between like atoms, where their signs can mislead. Hirshfeld's are on another scale, and are usually several times smaller. ", "in_order": [{"state": "the surface before the step", "is": "a minimum", "lengths_Å": {"Si49–Si41": 2.35}, "bonded_neighbours_Å": {"Si41": "Si37 2.35, Si50 2.35, Si49 2.35, Si34 2.37", "Si49": "Cl73 2.06, Si41 2.35, Si48 2.35, Si52 2.42"}, "hirshfeld_charges_e": {"Si41": -0.01, "Si49": 0.1}, "gap_eV": {"r²SCAN+rVV10": 1.51, "HSE06-D3(BJ)": 1.95}, "band_edges_from_the_vacuum_eV": {"r²SCAN+rVV10": {"highest_filled": -6.21, "lowest_empty": -4.71}, "HSE06-D3(BJ)": {"highest_filled": -6.55, "lowest_empty": -4.6}}, "dipole_e_Å": -0.65}, {"state": "the arriving gas", "is": "a molecule of NF₃", "lengths_Å": {"F82–N81": 1.38}, "bonded_neighbours_Å": {"N81": "F84 1.38, F83 1.38, F82 1.38", "F82": "N81 1.38"}, "hirshfeld_charges_e": {"N81": 0.21, "F82": -0.07}, "homo_lumo_gap_eV": {"r²SCAN+rVV10": 8.01, "HSE06-D3(BJ)": 9.67}}, {"state": "the adsorbed complex", "is": "a minimum off the path, the lowest that was found with the gas whole, which may lie at another site", "energy_eV": -0.17, "lengths_Å": {"F82–N81": 1.38, "F84–Cl80": 3.34, "N81–Cl73": 3.42}, "bonded_neighbours_Å": {"Cl73": "Si49 2.06", "Cl80": "Si56 2.06", "N81": "F82 1.38, F83 1.38, F84 1.39", "F82": "N81 1.38", "F84": "N81 1.39"}, "hirshfeld_charges_e": {"Cl73": -0.09, "Cl80": -0.09, "N81": 0.2, "F82": -0.07, "F84": -0.07}, "gap_eV": {"r²SCAN+rVV10": 1.51, "HSE06-D3(BJ)": 1.95}, "dipole_e_Å": -0.7}, {"state": "the surface after the step", "is": "a minimum", "energy_eV": -1.33, "lengths_Å": {"Si49–F82": 1.63, "Si41–N81": 1.95, "F82–N81": 2.7, "Si49–Si41": 3.41}, "bonded_neighbours_Å": {"Si41": "N81 1.95, Si34 2.35, Si50 2.37, Si37 2.42", "Si49": "F82 1.63, Cl73 2.03, Si52 2.33, Si48 2.48", "N81": "F83 1.43, F84 1.44, Si41 1.95", "F82": "Si49 1.63"}, "hirshfeld_charges_e": {"Si41": 0.1, "Si49": 0.23, "N81": 0.02, "F82": -0.16}, "gap_eV": {"r²SCAN+rVV10": 1.62, "HSE06-D3(BJ)": 2.07}, "band_edges_from_the_vacuum_eV": {"r²SCAN+rVV10": {"highest_filled": -6.27, "lowest_empty": -4.65}, "HSE06-D3(BJ)": {"highest_filled": -6.62, "lowest_empty": -4.55}}, "dipole_e_Å": -0.67}]}, "structures": {"about": "Positions in Å of the reacting groups and the atoms that hold them, with the vacuum along +z. The minima and saddles are r²SCAN+rVV10's. The slab is periodic in its plane, so two bonded atoms may be printed a cell apart.", "the surface before the step": "Si34 2.72 8.15 12.47; Si37 5.44 5.44 12.24; Si41 4.14 6.73 13.72; Si48 1.42 4.01 13.72; Si49 3.22 4.93 14.93; Si50 5.94 7.65 14.93; Si52 4.93 3.22 14.93; Cl73 2.73 5.43 16.86", "the surface after the step": "Si34 2.72 8.29 12.34; Si37 5.29 5.40 12.37; Si41 4.09 6.99 13.75; Si48 1.62 3.99 13.86; Si49 3.42 4.19 15.56; Si50 6.00 7.72 14.95; Si52 5.16 2.77 14.94; Cl73 2.76 3.70 17.42; N81 2.46 7.08 14.81; F82 4.38 5.48 15.82; F83 2.83 8.22 15.58; F84 2.10 6.19 15.88"}, "run_times": ["search for the step's paths with the learned potential PET-MAD and D3(BJ), 2 runs (84 atoms): 1,826 to 4,881 s each on 16 vCPUs (AMD EPYC).", "starts for a second search with the learned potential PET-MAD and D3(BJ), 2 runs (84 atoms): 137 to 172 s each on 8 vCPUs (Intel Xeon).", "searches for saddles and their ends with a learned potential, and not DFT, 2 runs (84 atoms): 69 to 100 s each on one shared H100.", "search for the lowest product with the learned potential PET-MAD and D3(BJ) (84 atoms): 200 s on 16 vCPUs (AMD EPYC).", "single points of a molecule or a capped cluster in HSE06-D3(BJ), ωB97M-V, r²SCAN+rVV10, in a triple-zeta basis, in PySCF, 2 runs (23 to 27 atoms): 204 to 376 s each on 16 vCPUs (AMD EPYC).", "single points of a molecule or a capped cluster in HSE06-D3(BJ), ωB97M-V, r²SCAN+rVV10, in a triple-zeta basis, in PySCF (4 atoms): 16 s on 8 vCPUs (Intel Xeon).", "search for open lines to the bond with the learned potential PET-MAD and D3(BJ) (84 atoms): 380 s on 16 vCPUs (AMD EPYC).", "search for an intact product with the learned potential PET-MAD and D3(BJ) (84 atoms): 479 s on 16 vCPUs (AMD EPYC)."]}